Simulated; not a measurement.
{"formula": "LaOS", "space_group": "Cmce", "property": "vacancy", "of": {"defect": "O vacancy", "charge": 0}, "method": {"name": "r²SCAN supercell, relaxed in a fixed cell", "program": "our DFT code", "known_error": "In 25 pure metals the vacancy's energy was 0.3 eV from the measured one on average and up to 1.1 eV off, and O's in twelve oxides 0.8 eV and up to 1.9; no alloy or metallic compound was checked, and of magnetic compounds only two oxides, whose O vacancies were 0.3 and 0.9 eV too high."}, "notes": ["It is in a supercell of 72 atoms that repeats every 11.9 Å.", "In the compound the chemical potential of O is at most its element's, and wherever it is lower, the vacancy costs less by as much.", "Only the neutral defect was calculated, though in a crystal with a gap a charged one may cost less.", "The remaining notes are on the crystal's structure and ground state.", "The gap in r²SCAN is typically 20 to 30% too narrow, by our tests."], "caution": "Some of these results are doubtful; see the notes after them.", "structure": {"cell": {"a": 13.271, "b": 5.95, "c": 5.945}, "sites": [["La", "8d", 0.1612, 0, 0], ["O", "8e", 0.25, 0.2442, 0.25], ["S", "8f", 0, 0.1247, 0.625]], "relaxed_in": "r²SCAN", "starting_structure": "a measured one from the Crystallography Open Database"}, "values": {"formation_energy_with_its_atom_put_in_its_element_eV": 6.81, "the_same_with_no_atom_moved_eV": 7.01, "element_as": "O₂ molecules", "change_of_net_moment_muB": 0.0, "is_lower_by_another_search": true}, "ground_state": {"method": "r²SCAN", "program": "our DFT code", "energy_above_hull_meV_per_atom": 0, "magnetic_order": "none"}, "notes_on_the_results": {"notes": ["Relaxing moves the nearest atoms: 4 La by 0.09 Å outwards on average.", "The crystal's gap in r²SCAN is 1.83 eV, and the vacancy leaves 2.0 electrons in it, about 1.5 eV above the valence band.", "A learned potential (PET-OMat) gave DFT its first guess, and found no other low minimum by pushing the atoms around this vacancy.", "Our separate study of its charges, by VASP in the same functional, gave the neutral vacancy 4.52 eV against its element. So a lower form may have been missed here, though that study's supercell and single k-point may account for a few tenths of an eV."]}, "run_times": {"this_property": ["The learned potential PET-OMat, relaxations of a supercell with a vacancy (71 atoms, 1 defect position): 31 s on 16 vCPUs (AMD EPYC).", "Our DFT code, r²SCAN relaxation in a fixed cell, 2 runs (8 k-points): 35 s (72 atoms, 4 steps) and 48 s (71 atoms, 6 steps) on 16 vCPUs (AMD EPYC).", "Our DFT code, r²SCAN single point, 4 runs (71 atoms): from 25 s (8 k-points) to 59 s (8 k-points, spin-polarised) on 16 vCPUs (AMD EPYC), summing to 2.7 min.", "Our DFT code, r²SCAN single point, 2 runs (12 atoms): 8 s (48 k-points) and 11 s (96 k-points) on 4 vCPUs (AMD EPYC).", "Together these used 75 vCPU-minutes.", "Its runs, timed or not, include those on the perfect crystal, but not any shared ones behind its element's energy."]}}